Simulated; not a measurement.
{"formula": "Sr3Fe2PdO9", "space_group": "P-3m1", "property": "optical response and colour of a metal", "method": {"name": "r²SCAN+U (U = 2.5 eV on Fe)", "program": "dft", "known_error": "In our tests on 21 metals, its reflectance near 633 nm missed the measured one by 4 percentage points in the median, but by 19 to 28 in copper, TiN and AuAl₂, and in an earlier test by 38 in VN."}, "notes": ["The spectrum is that of independent particles, without local fields or spin–orbit coupling. The free electrons' damping isn't calculated, but taken as 0.1 eV. The transitions between bands are smeared by 0.1 eV, and their lifetimes, which would smooth peaks and dips, are left out.", "A reflectance is a flat surface's at normal incidence, and the colour is that of its mirror reflection in daylight. They and ε are means over polarisations. The film is free-standing and has that mean ε, and the sunlight is AM1.5G. The sphere is far smaller than the wavelength, and a value for a range is a mean over photon energy. The dip is the lowest clear local minimum from 390 to 750 nm, and its place is only rough.", "These are the figures of the magnetic order that is given, and can change much with that order. The plasma energy and colour can be far off if the moments are false.", "The lowest plasmon is taken as the first energy at which ε₁ rises through zero with an ε₂ under 2, or under 5 if that zero is sharp. The strongest peak of energy loss can lie far higher.", "The remaining notes are on the crystal's structure and ground state.", "r²SCAN+U can choose the wrong magnetic order, or give one to a crystal that really has none."], "caution": "The crystal's structure or ground state is in some doubt; see the notes after the results.", "structure": {"cell": {"a": 5.488, "c": 6.728}, "sites": [["Sr", "1a", 0, 0, 0], ["Sr", "2d", "1/3", "2/3", 0.3368], ["Fe", "2d", "1/3", "2/3", 0.8368], ["Pd", "1b", 0, 0, 0.5], ["O", "3e", 0.5, 0, 0], ["O", "6i", 0.1694, 0.8306, 0.6717]], "relaxed_in": "r²SCAN+U (U = 2.5 eV on Fe)", "starting_structure": "a calculated one from the Alexandria database"}, "values": {"unscreened_plasma_energy_of_free_electrons_eV": 1.81, "least_unscreened_plasma_energy_over_polarisations_eV": 1.71, "polarisation_of_plasmon_and_onset": "none, as they are those of the mean ε", "lowest_plasmon_eV": 5.9, "interband_onset_eV": null, "reflectance_percent": {"450 nm": 31, "550 nm": 37, "633 nm": 27, "650 nm": 25}, "permittivity_at_633_nm": {"ε1": 5.5, "ε2": 5.7}, "dip_in_reflectance": {"wavelength_nm": 680, "reflectance_percent": 24}, "interband_ε2": {"0.5 eV": 38, "0.75 eV": 16, "1 eV": 11, "1.25 eV": 8.8, "1.5 eV": 6.5, "2 eV": 6.0, "3 eV": 8.3, "5 eV": 3.4}, "colour_CIELAB": {"L*": 64, "a*": -7, "b*": 3, "C*": 8}, "sunlight_absorbed_by_an_opaque_piece_percent": 64, "daylight_through_a_10_nm_film_percent": 47, "width_of_hyperbolic_range_eV": 0.0, "absorption_of_a_small_sphere_in_water_um2_per_um3": {"400 to 700 nm": 18, "700 to 1350 nm": 13}, "mean_interband_ε2_from_800_to_2500_nm": 14}, "ground_state": {"method": "r²SCAN+U", "program": "dft", "energy_above_hull_meV_per_atom": 35, "magnetic_order": "ferromagnetic"}, "notes_on_the_results": {"notes": ["The free electrons' plasma energy is 1.81 eV (1.9 across c and 1.7 along c). The mean ε₁ first rises through zero at 0.23 eV, but with an ε₂ of 57 that is too damped to count as a plasmon. The lowest zero that is sharp, or has little loss, is the plasmon at 5.90 eV. By axis, the lowest plasmons are: 5.97 eV (a zero at 0.23 eV is too damped) across c and 5.88 eV (a zero at 0.22 eV is too damped) along c.", "Up to 8 eV, the mean ε₂ of the transitions between bands has local peaks of 9.9 at 2.2 eV, 8.7 at 3.1 eV and 4.8 at 5.3 eV. It is already over 1 at 0.3 eV, the lowest energy that is looked at, so no onset is given. A clear window, in which it stays under 1 just above the plasmon, is looked for only where the plasmon lies under 5 eV.", "Between 0.5 and 5 eV, a small sphere of it in water absorbs with its most prominent peak at 3.80 eV, where its cross-section for each volume is 72 μm² per μm³ and ε is −1.0 + 3.8i for the polarisation that absorbs most. The sphere's plasmon needs ε₁ near −3.5 and a small ε₂.", "From 0.92 eV to 1.26 eV, ε₁ is negative for one polarisation and positive for another, and that is the widest of several such stretches. But to count as hyperbolic it has to be larger in size than ε₂ in both, and no such range is 0.05 eV wide. Within that stretch it comes nearest at 1.02 eV, where ε is −2.0 + 11i across c and 1.9 + 11i along c.", "The remaining notes are on the crystal's structure and ground state.", "The crystal comes out as a metal with its U, which suits insulators: a U favours moments, and an order of charges or orbitals that would open a gap can be missed."]}, "run_times": {"this_property": ["r²SCAN+U single point with independent-particle optics (15 atoms, 1,152 k-points, 87 empty bands, spin-polarised): 81 min on 16 vCPUs (AMD EPYC)."]}}